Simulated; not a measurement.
{"formula": "Sc3In", "space_group": "Pm-3m", "property": "dilute substitutional solute", "of": {"solute": "Si"}, "method": {"name": "r²SCAN supercell, relaxed in a fixed cell and corrected for its strain", "program": "dft", "known_error": "In pure non-magnetic metals, plain r²SCAN missed 22 measured heats of solution by 0.13 eV on average and up to 0.5, 32 changes of volume by 0.6 Å³ and up to 3.8, with transition metals' the worst, and 18 bindings with a vacancy by 0.07 eV and up to 0.2, and all three heats at saturation were 0.3 to 0.7 eV too high; no compound was checked; no magnet was checked in this functional."}, "notes": ["One atom of Si took the place of one of In or Sc in a ferromagnetic supercell of 48 atoms that repeats every 11.1 Å, and the atoms were relaxed in the fixed cell. Each of two unlike sites was calculated.", "The remaining notes are on the crystal's structure and ground state.", "A real form can lie above another if it is made at high pressure or temperature. DFT can also misrank two forms, as r²SCAN puts rutile above anatase, and hcp Co above bcc.", "r²SCAN can give a metal moments that are too large, or that the real one lacks, and can choose the wrong order."], "values": {"replaces": "In", "heat_of_solution_from_its_element_eV": -1.38, "chemical_potential_of_the_replaced_atom_for_that_heat_from_its_element_eV": -1.46, "heat_of_solution_at_saturation_eV": 0.78, "change_of_volume_Å3_per_solute_atom": -11.5}, "structure": {"cell": {"a": 4.525}, "sites": [["Sc", "3c", 0, 0.5, 0.5], ["In", "1a", 0, 0, 0]], "relaxed_in": "r²SCAN", "starting_structure": "a calculated one from the Materials Project"}, "ground_state": {"method": "r²SCAN", "program": "dft", "energy_above_hull_meV_per_atom": 17, "magnetic_order": "ferromagnetic"}, "notes_on_the_results": {"notes": ["Its heat of solution on In is −1.38 eV, counted from Si (space group Fd-3m), so dissolving it gives off heat. That is for the growth of the host that favours the solute most, with a chemical potential, counted from the element at 0 K, of −1.46 eV for In, in equilibrium with elemental Sc. The heat would be 0.10 eV on Sc, in the growth that favours each. So those differences needn't be site preferences. The Si prefers the site of In to that of Sc by 1.50 eV where the host is grown poorest in In, and the site of In to that of Sc by 1.40 eV where it is poorest in Sc. At saturation the heat on In is 0.78 eV, with chemical potentials, counted from the elements at 0 K, of −2.16 eV for Si and −1.46 eV for In, in equilibrium with elemental Sc and solid Sc₅Si₃ from the Materials Project. The higher the heat at saturation, the less dissolves.", "With the Si on In, relaxing moves the nearest atoms: 12 Sc by 0.06 Å inwards. The Si stays on the site, and as nearest neighbours has 12 Sc at 3.14 Å. By the cell's stress and the host's bulk modulus, each atom of Si would shrink the crystal by 11.5 Å³, or 50% of a mean atom's volume. For the fixed cell's strain, 0.02 eV has been taken off its energy there. The Si has next to no moment. It changes the crystal's net moment by +0.76 μB.", "On Sc the Si would change the volume by −11.8 Å³, and has 8 Sc at 3.03 Å and 4 In at 3.27 Å.", "No site between the atoms was calculated. Each cell was relaxed again after the Si had been pushed 0.3 Å off its place, so that no symmetry could hold it. That gained no more than 0.02 eV. A lower form may still have been missed. Zero-point motion and the entropy of vibrations are left out.", "The remaining notes are on the crystal's structure and ground state.", "The crystal lies 17 meV per atom above another structure of this formula, a measured one (COD 2310365) in space group P6_3/mmc."]}, "run_times": {"this_property": ["Choice of a supercell: 4 s on 16 vCPUs (AMD EPYC).", "r²SCAN single point (4 atoms, 1,620 k-points, spin-polarised): 1.9 min on 4 vCPUs (Intel Xeon 6975P-C).", "r²SCAN single point, 4 runs (spin-polarised): from 30 s (4 atoms, 1,620 k-points) to 9.7 min (48 atoms, 135 k-points) on 16 vCPUs, summing to 15 min.", "r²SCAN relaxation in a fixed cell, 6 runs (48 atoms, 20 k-points, spin-polarised): from 84 s (3 steps) to 5.0 min (5 steps) on 16 vCPUs, summing to 14 min.", "Together these used 8.0 vCPU-hours.", "Its runs, timed or not, include those on the perfect crystal, but not any shared ones behind its elements' energies and its competing phases."]}}